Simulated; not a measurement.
{"formula": "BaSiF6", "space_group": "R-3m", "property": "orbital make-up of the electronic states", "method": {"name": "r²SCAN, with Löwdin's projections of the states", "program": "our DFT code", "known_error": "In our tests on 61 crystals, our DFT code and VASP agreed within 0.05 eV on a centre and 1 point on a share nine times in ten, but another choice of orbitals often changes a share by 10 to 60% of itself, and typically moves a centre by 0.1 eV, or by 0.3 for an early metal's d and 0.7 for a metal's p."}, "notes": ["Our DFT code projects the states on free atoms' orbitals, made orthogonal by Löwdin's method, and our own script averages over energy, so counts and shares are approximate.", "A shell's centre is the mean energy of the middle 80% of its filled states, over all its element's atoms, and its marks are the means around their 10% and 90% points. Its count includes its share of the bonds, so a formally empty shell has one too.", "What a shell has below the lowest energy that is counted, as in the 2s bands of N, O and F, is left out, so its count can be short.", "Energies are from the valence-band top, and states are counted down to −12 eV, or −17 for Ba 5p. A shell may have gaps between its marks, so its centre is a mean and needn't be a level. Weight in a distant band can pull a mark far out, and the centre too.", "The shares of the highest filled and the lowest empty state are means over any states that are degenerate with them. Those within 0.3 eV can differ, since a flatter band nearby can outweigh that state.", "The empty d shell of Ba is projected on for the shares, and not for the counts.", "The d shell of Ba is wide enough to take in part of the neighbours' states, so its weight in the filled states can be too high.", "These states are calculated without spin–orbit coupling, which would split Ba 5p.", "The remaining notes are on the crystal's structure and ground state.", "The gap of a halide in r²SCAN is typically 25 to 35% too narrow, by our tests."], "caution": "Some of these results are doubtful; see the notes after them.", "values": {"filled_shells": {"Ba 5p": {"electrons_per_atom": 6.0, "centre_eV": -8.67, "lower_mark_eV": -8.8, "upper_mark_eV": -7.2}, "Si 3p": {"electrons_per_atom": 0.6, "centre_eV": -4.26, "lower_mark_eV": -4.5, "upper_mark_eV": -3.5}, "F 2p": {"electrons_per_atom": 5.7, "centre_eV": -2.14, "lower_mark_eV": -4.7, "upper_mark_eV": -0.5}}, "shares_within_0.3_eV_of_the_valence_band_top_percent": {"F 2p": 100}, "shares_within_0.3_eV_of_the_conduction_band_bottom_percent": {"F 2p": 3, "Ba 5d": 1, "the rest": 96}, "shares_of_the_highest_filled_state_percent": {"F 2p": 100}, "shares_of_the_lowest_empty_state_percent": {"F 2p": 1, "Ba 5d": 1, "the rest": 98}}, "structure": {"cell": {"a": 7.199, "c": 6.98}, "sites": [["Ba", "3a", 0, 0, 0], ["Si", "3b", 0, 0, 0.5], ["F", "18h", 0.1099, 0.8901, 0.643]], "relaxed_in": "r²SCAN", "starting_structure": "a measured one from the Crystallography Open Database"}, "ground_state": {"method": "r²SCAN", "program": "our DFT code", "energy_above_hull_meV_per_atom": 0, "magnetic_order": "none"}, "notes_on_the_results": {"notes": ["The highest energy at which Ba 5p holds most of the states is −8.53 eV, and the next band begins 1.80 eV above that.", "The rest of the states lies in shells that aren't named, such as most elements' outer s, or in no orbital, as between the atoms. At the conduction-band bottom it is so large that the named shells are a poor description. Most metals' empty p shells aren't projected on, so their neighbours' counts and shares take in part of that weight."]}, "run_times": {"this_property": ["Our DFT code, r²SCAN single point with density of states, 2 runs (8 atoms, 6×6×6 k-mesh, 12×12×12 k-mesh for the density of states): 7 to 8 s each on 16 vCPUs (Intel Xeon).", "Of these, the runs added for the analysis of the shells used 1.9 vCPU-minutes.", "Of these, the runs added for the analysis of the band edges used 2.1 vCPU-minutes."]}}